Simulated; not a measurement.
{"formula": "Fr4OsO4", "space_group": "I4/m", "property": "Mössbauer parameters", "of": {"nucleus": "189Os"}, "method": {"name": "r²SCAN+rVV10", "program": "dft", "known_error": "These runs use the DFT code's usual PAW data, as the ground state did."}, "notes": ["The parameters are for atoms at rest. Velocities are for the γ ray of 36.2 keV. The coupling is eQVzz, for the ground level's tabulated quadrupole moment Q of +860 mb (Stone, IAEA, INDC(NDS)-0833, 2021).", "The hyperfine field rests on the calculated magnetic order, leaves out its orbital and dipolar parts, which can be as large, and isn't given as a value. It has hardly been tested at this nucleus, and may be several times off.", "The isomer shift is against a source of ¹⁸⁹Ir, from the density at the nucleus by a straight line that is fitted to the measured shifts of 5 sites. So few sites, none of them in an alloy, make the known error itself unsure, and three of them are complex ions, which we calculated in salts of our own choice. We haven't compared this nucleus's calculated couplings with measured ones.", "Spin–orbit coupling is left out, which can move the gradients at and beside Os. In our tests it moved some heavy elements' by next to nothing, and Bi's in Bi₂Se₃ by over half.", "The gradients are those of the magnetic state, whose order, uneven filling of the orbitals or slight distortion can give a site a gradient or an asymmetry that the structure's symmetry forbids.", "The gradient at Os depends on how its open d shell is filled, which spin–orbit coupling, left out here, can change. In our tests on four salts of Fe with nearly degenerate d orbitals, the splittings were mostly 1.6 to 3 times too large.", "The remaining notes are on the crystal's structure and ground state.", "Nearly all the compounds of Fr from which the hull is built are copies of like elements' compounds, so a missing competing phase is likelier than usual.", "Without a U, the gap in r²SCAN+rVV10 of a compound with moments on an open d shell can be several times too narrow.", "With spin–orbit coupling a gap in r²SCAN+rVV10 is usually too narrow, so it needn't be nearer the real one than the gap without.", "The magnetic orders were compared without spin–orbit coupling, which is strong on Os, and can change which is lowest.", "r²SCAN+rVV10 can choose the wrong magnetic order, or give one to a crystal that really has none."], "values": {"sites": {"Os": {"isomer_shift_mm_per_s": -1.76, "quadrupole_coupling_mm_per_s": 21.27, "Vzz_1e21_V_per_m2": 29.9, "asymmetry": 0, "Vzz_axis": "along c", "contact_hyperfine_field_T": null}}}, "structure": {"cell": {"a": 8.749, "c": 6.001}, "sites": [["Fr", "8h", 0.2025, 0.3958, 0], ["Os", "2a", 0, 0, 0], ["O", "8h", 0.0673, 0.7936, 0]], "relaxed_in": "r²SCAN+rVV10", "starting_structure": "a guess, made by putting other elements into another crystal's structure, with its cell estimated from like compounds, by learned potentials and a fit to DFT's volumes"}, "ground_state": {"method": "r²SCAN+rVV10", "program": "dft", "energy_above_hull_meV_per_atom": 0, "magnetic_order": "antiferromagnetic"}, "notes_on_the_results": {"notes": ["At Os the calculation gives a contact hyperfine field of size 19.3 T.", "By Löwdin's projections in the DFT code, Os's d orbitals hold 6.06 electrons, and dxy + dx²−y² − (dxz + dyz)/2 − dz² is −1.16, with z along the axis of Vzz. These counts move charge from anions to cations, so they compare only between sites with like neighbours, and to about 0.03 electron. A positive imbalance makes Vzz more positive, but uneven p orbitals, which aren't counted, often outweigh it."]}, "run_times": {"this_property": ["r²SCAN+rVV10 single point with electric field gradients (18 atoms, 108 k-points, spin-polarised): 59 s on 16 vCPUs (Intel Xeon).", "r²SCAN+rVV10 single point (18 atoms, 108 k-points, spin-polarised): 76 s on 16 vCPUs (Intel Xeon).", "Together these used 36 vCPU-minutes."]}}